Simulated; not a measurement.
{"material": "amorphous Zr₅₃Cu₂₆Al₂₁", "family": "amorphous metals", "design": {"base": "Zr", "second": "Al", "second_percent": 21, "third": "Cu", "third_percent": 26, "fourth": null, "fourth_percent": 0}, "nominal_atomic_percent": {"Al": 21.0, "Cu": 26.0, "Zr": 53.0}, "method": "One cell of this glass, which learned potentials quenched from the melt and DFT then relaxed. One cell's values scatter about the glass's. So fast a quench leaves more disorder than a real glass has, and the composition may really crystallise or unmix. VASP then calculated the cells in r²SCAN at one k-point, without spin. A cell counts as relaxed if no force is over 0.15 eV/Å. For the moduli, our DFT code relaxed the atoms of this cell further, to a tolerance of 0.01 eV/Å, in r²SCAN at one k-point, at VASP's volume and with spin treated as in VASP. No atom moved by more than 0.06 Å. Our DFT code then relaxed the atoms again under each of six strains, at ±1%. A cell gives no moduli if an atom then moves by over 0.15 Å. One k-point is coarse for a metal, so a finer mesh could move the moduli either way. The moduli are Voigt's averages, an upper bound. Neighbours are counted within the mean of their solid-angle shells, and their means are over the atoms. The mean bond length averages each kind of bond's median. The formation energy is from the elements' crystals and molecules, whose runs had their own cutoff and k-meshes, with no correction.", "check_against_measurements": {"summary": "Against measurements on amorphous metals, this method's mean error, and its root-mean-square error in a change, were: density 3% high and 9% (31 cases); Young's modulus 9% low and 17% (58 cases, and 2 with no value). Over amorphous materials of all sorts, they were 1% high and 2% for 50 bond lengths, and 1% high and 13% for 53 coordination numbers. No formation energy or thermal conductivity was compared. Magnetisations were compared almost only for alloys rich in Fe, Co and Ni. The spins start parallel, so a dilute alloy can keep a moment here and really be no ferromagnet, as Co₄₅Y₅₅ did, with 0.12 T. Moduli for which DFT relaxed the atoms under strain, as here, weren't compared with measurements. In those that were, a learned potential proposed how the atoms shift, which relaxes them less fully, and so gives stiffer values. So this record's method is probably further below measured moduli, on average, than that comparison shows.", "properties": {"density": {"bar": "missed, with an error in a change of 9%, against a bar of 5.5% and 80% for predicting no change", "least_change_taken_as_resolved": "10%"}, "Young's modulus": {"bar": "unchecked", "least_change_taken_as_resolved": "22%"}}}, "atoms_in_the_cell": {"Al": 21, "Cu": 25, "Zr": 52}, "density_g_per_cm3": 6.256, "youngs_modulus_gpa": 75.306, "mean_coordination": 12.061, "mean_bond_length_angstrom": 2.963, "formation_energy_ev_per_atom": -0.176, "bulk_modulus_gpa": 106.791, "shear_modulus_gpa": 27.236, "failures": [], "structure_from_the_learned_potential": {"cubic_cell_side_angstrom": 12.244, "positions_angstrom": {"Al": [[2.405, 0.477, 6.868], [10.347, 8.383, 2.36], [11.851, 8.645, 12.162], [7.381, 0.284, 3.92], [4.886, 9.03, 6.256], [8.765, 9.892, 4.364], [12.018, 1.238, 11.659], [10.114, 7.677, 5.175], [10.068, 3.536, 1.891], [4.594, 4.971, 8.195], [0.873, 10.406, 7.112], [9.379, 6.087, 10.191], [1.439, 8.053, 4.856], [3.448, 10.72, 1.815], [8.949, 11.37, 9.097], [4.389, 4.796, 3.401], [5.812, 9.508, 0.982], [5.748, 2.419, 3.714], [1.886, 4.002, 3.864], [7.145, 3.143, 10.527], [10.946, 2.68, 6.427]], "Cu": [[3.075, 2.683, 8.745], [2.476, 8.467, 7.001], [0.91, 2.478, 7.603], [10.541, 5.162, 5.819], [9.518, 6.82, 7.638], [7.831, 2.115, 2.107], [7.772, 8.43, 6.095], [6.004, 3.115, 8.349], [5.784, 8.375, 11.019], [11.592, 11.111, 9.076], [6.802, 4.487, 2.922], [11.413, 3.402, 3.99], [11.918, 0.273, 6.947], [9.253, 0.689, 7.217], [7.697, 8.426, 2.477], [0.685, 4.41, 5.932], [1.133, 11.761, 2.666], [8.273, 5.954, 5.779], [11.315, 10.482, 1.691], [3.342, 10.633, 7.836], [5.857, 1.103, 11.101], [4.656, 3.165, 10.374], [6.177, 6.845, 7.242], [5.568, 10.056, 8.794], [7.618, 1.206, 9.113]], "Zr": [[8.626, 3.93, 7.987], [11.756, 10.146, 4.418], [1.213, 11.091, 0.019], [6.156, 4.477, 5.852], [8.996, 6.02, 3.078], [5.744, 0.298, 1.45], [12.184, 7.491, 7.145], [5.656, 6.536, 1.114], [6.983, 1.682, 6.363], [10.952, 0.828, 2.023], [1.157, 8.774, 2.235], [12.087, 6.081, 3.667], [10.287, 3.523, 11.187], [3.153, 8.278, 12.178], [4.868, 0.574, 8.634], [10.013, 0.291, 4.839], [4.173, 7.779, 8.902], [2.671, 10.562, 4.695], [7.808, 8.531, 8.875], [10.342, 11.023, 11.49], [8.535, 8.084, 12.123], [4.722, 0.167, 5.278], [10.729, 8.495, 9.689], [3.881, 10.84, 10.849], [6.507, 5.9, 10.163], [8.622, 1.196, 11.938], [0.687, 6.405, 10.683], [10.772, 1.565, 9.13], [1.9, 5.381, 8.137], [5.17, 3.351, 0.822], [11.031, 5.955, 0.661], [0.688, 3.14, 1.425], [3.485, 2.989, 6.092], [8.469, 11.038, 1.687], [0.818, 1.405, 4.69], [2.272, 5.714, 1.467], [10.158, 10.038, 6.968], [8.742, 3.195, 4.513], [3.132, 1.391, 11.903], [7.027, 10.872, 11.045], [3.8, 7.91, 3.031], [6.22, 7.02, 4.35], [8.018, 4.788, 0.452], [3.618, 5.449, 10.963], [1.452, 9.2, 9.685], [7.136, 11.005, 6.771], [1.61, 0.307, 9.497], [1.155, 3.44, 10.521], [3.389, 6.168, 5.73], [5.862, 10.138, 3.747], [11.367, 4.725, 8.523], [3.14, 1.495, 2.773]]}}, "structure_relaxed_by_dft": {"cubic_cell_side_angstrom": 12.234, "positions_angstrom": {"Al": [[2.398, 0.433, 6.814], [10.365, 8.402, 2.304], [11.935, 8.661, 12.174], [7.376, 0.281, 3.942], [4.944, 9.005, 6.332], [8.761, 9.87, 4.347], [11.968, 1.277, 11.66], [10.192, 7.671, 5.087], [10.099, 3.613, 1.865], [4.573, 4.963, 8.183], [0.856, 10.372, 7.124], [9.274, 6.075, 10.099], [1.338, 7.938, 4.854], [3.457, 10.682, 1.877], [8.968, 11.243, 9.188], [4.409, 4.774, 3.387], [5.767, 9.478, 1.049], [5.78, 2.4, 3.726], [1.92, 4.03, 3.873], [7.202, 3.089, 10.469], [10.824, 2.673, 6.426]], "Cu": [[3.054, 2.789, 8.803], [2.433, 8.463, 6.996], [0.907, 2.483, 7.579], [10.514, 5.189, 5.753], [9.515, 6.906, 7.579], [7.947, 1.992, 2.119], [7.739, 8.444, 6.101], [6.058, 3.14, 8.287], [5.746, 8.38, 11.065], [11.564, 11.101, 9.077], [6.767, 4.458, 2.832], [11.358, 3.37, 4.003], [11.914, 0.253, 6.945], [9.391, 0.454, 7.299], [7.685, 8.487, 2.444], [0.639, 4.409, 5.905], [1.134, 11.805, 2.747], [8.258, 6.018, 5.75], [11.346, 10.511, 1.742], [3.353, 10.615, 7.862], [5.889, 1.087, 11.111], [4.755, 3.195, 10.33], [6.178, 6.784, 7.233], [5.559, 10.092, 8.847], [7.685, 1.154, 9.082]], "Zr": [[8.601, 4.048, 7.958], [11.773, 10.207, 4.418], [1.241, 11.231, 0.092], [6.138, 4.433, 5.798], [8.954, 6.081, 2.968], [5.719, 0.284, 1.479], [12.133, 7.497, 7.206], [5.667, 6.497, 1.106], [7.265, 1.714, 6.363], [10.843, 0.865, 1.966], [1.163, 8.843, 2.285], [12.048, 5.967, 3.453], [10.275, 3.529, 11.15], [3.164, 8.26, 12.182], [4.877, 0.654, 8.638], [9.995, 0.359, 4.813], [4.134, 7.772, 8.924], [2.701, 10.437, 4.741], [7.702, 8.46, 8.902], [10.356, 11.009, 11.572], [8.533, 8.046, 12.1], [4.8, 0.172, 5.364], [10.659, 8.527, 9.745], [3.877, 10.824, 10.864], [6.382, 5.827, 10.244], [8.665, 1.126, 11.846], [0.62, 6.389, 10.623], [10.782, 1.588, 9.134], [1.884, 5.429, 8.106], [5.144, 3.33, 0.804], [10.888, 6.01, 0.54], [0.679, 3.065, 1.488], [3.498, 2.943, 6.11], [8.453, 11.079, 1.718], [0.78, 1.476, 4.731], [2.318, 5.488, 1.345], [10.115, 9.965, 6.929], [8.71, 3.326, 4.421], [3.177, 1.466, 11.849], [7.037, 10.825, 11.12], [3.732, 7.778, 2.957], [6.221, 7.074, 4.274], [7.97, 4.721, 0.407], [3.54, 5.434, 10.931], [1.455, 9.209, 9.739], [7.167, 11.073, 6.832], [1.634, 0.347, 9.493], [1.106, 3.441, 10.51], [3.454, 6.18, 5.75], [5.8, 10.187, 3.778], [11.324, 4.74, 8.459], [3.164, 1.481, 2.853]]}}, "run_times": ["tight r²SCAN relaxation in our DFT code, 6 runs (98 to 102 atoms): 44 to 136 s each on 16 vCPUs (AMD EPYC).", "r²SCAN relaxations in our DFT code at a strain of each sign, 21 runs (98 to 102 atoms): 62 to 181 s each on 16 vCPUs (AMD EPYC, Intel Xeon)."]}